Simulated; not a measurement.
{"formula": "Cu2AgZn6", "space_group": "C2/m", "property": "Bader charges", "method": {"name": "r²SCAN, with Bader's analysis of the density", "program": "our DFT code", "known_error": "In our tests on over 100 crystals, our DFT code's and VASP's mean charges of an element differed by 0.01 e in the median, and by about 0.3 e at most, in perchlorates, where our DFT code's match a calculation with all the electrons."}, "notes": ["Sites are numbered by element in the order of the structure's list, and are given only where an element's atoms differ by 0.05 e or more.", "A Bader charge is not an oxidation state: in a salt it's usually smaller, and in an alloy it also counts how the atoms share the space.", "Our own script averages the atoms' charges, and gives any maximum of the density on a bond between two like atoms of a non-metal or metalloid to those atoms.", "Electrons between the atoms, as in an electride, count as an atom's unless the density has a maximum there."], "caution": "The crystal's structure or ground state is in some doubt; see the notes after the results.", "values": {"mean_charges_e": {"Cu": -0.16, "Ag": -0.22, "Zn": 0.09}, "charges_of_unlike_sites_e": {"Zn1": 0.07, "Zn2": 0.13, "Zn3": 0.07}, "mean_basin_volumes_Å3": {"Cu": 13.1, "Ag": 17.2, "Zn": 13.2}}, "structure": {"cell": {"a": 9.544, "b": 2.985, "c": 9.038, "beta": 107.37}, "sites": [["Cu", "4i", 0.3217, 0, 0.7532], ["Ag", "2a", 0, 0, 0], ["Zn", "4i", 0.0017, 0, 0.6805], ["Zn", "4i", 0.3159, 0, 0.1156], ["Zn", "4i", 0.3421, 0, 0.4522]], "relaxed_in": "r²SCAN", "starting_structure": "a calculated one from the Alexandria database"}, "ground_state": {"method": "r²SCAN", "program": "our DFT code", "energy_above_hull_meV_per_atom": 59, "magnetic_order": "none"}, "notes_on_the_results": {"notes": ["The remaining notes are on the crystal's structure and ground state.", "The crystal's relaxation moved far from the starting structure."]}, "run_times": {"this_property": ["Our DFT code, r²SCAN single point with Bader charges (9 atoms, 800 k-points): 18 s on 16 vCPUs (AMD EPYC)."]}}